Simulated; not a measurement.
{"formula": "Ta3Ni20B6", "space_group": "Fm-3m", "property": "Bader charges", "method": {"name": "r²SCAN, with Bader's analysis of the density", "program": "our DFT code", "known_error": "In our tests on over 100 crystals, our DFT code's and VASP's mean charges of an element differed by 0.01 e in the median, and by about 0.3 e at most, in perchlorates, where our DFT code's match a calculation with all the electrons."}, "notes": ["Sites are numbered by element in the order of the structure's list, and are given only where an element's atoms differ by 0.05 e or more.", "A Bader charge is not an oxidation state: in a salt it's usually smaller, and in an alloy it also counts how the atoms share the space.", "Our own script averages the atoms' charges, and gives any maximum of the density on a bond between two like atoms of a non-metal or metalloid to those atoms.", "Electrons between the atoms, as in an electride, count as an atom's unless the density has a maximum there.", "The values leave out spin–orbit coupling."], "structure": {"cell": {"a": 10.493}, "sites": [["Ta", "4a", 0, 0, 0], ["Ta", "8c", 0.25, 0.25, 0.25], ["Ni", "32f", 0.3842, 0.3842, 0.3842], ["Ni", "48h", 0, 0.1717, 0.1717], ["B", "24e", 0.2673, 0, 0]], "relaxed_in": "r²SCAN", "starting_structure": "a calculated one from the Materials Project"}, "values": {"mean_charges_e": {"Ta": 1.48, "Ni": -0.13, "B": -0.31}, "charges_of_unlike_sites_e": {"Ta1": 1.54, "Ta2": 1.45, "Ni1": -0.07, "Ni2": -0.17}, "mean_basin_volumes_Å3": {"Ta": 12.5, "Ni": 10.4, "B": 7.2}}, "ground_state": {"method": "r²SCAN", "program": "our DFT code", "energy_above_hull_meV_per_atom": 0, "magnetic_order": "none"}, "run_times": {"this_property": ["Our DFT code, r²SCAN single point with Bader charges (29 atoms, 7×7×7 k-mesh): 30 s on 16 vCPUs (AMD EPYC)."]}}